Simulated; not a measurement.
{"formula": "Y3Co2In3", "space_group": "Amm2", "property": "magnetic ordering temperature, exchange couplings and magnons", "method": {"name": "r²SCAN linear response, with a classical Monte Carlo", "program": "The DFT code and UppASD 6.0.2"}, "notes": ["The spins are turned slightly, with all the electrons free to relax, and the energy is mapped on E = −Σ J e·e over pairs of unit vectors, so a positive J favours parallel spins.", "The model leaves out anisotropy, which can hold a collinear order against a small gain.", "The Curie–Weiss temperature is much rougher than an ordering temperature, and can have the wrong sign where couplings compete.", "A coupling's neighbours are the number of such pairs that an atom of its first site has, on average.", "An element's sites are numbered as they come in the structure.", "The remaining notes are on the crystal's structure and ground state.", "r²SCAN puts the magnetic metals Cr, Fe and Co too low in energy beside many of their compounds, so one that has been made can seem unstable, most of all where that element is among its competing phases.", "r²SCAN can give a metal moments that are too large, or that the real one lacks, and can choose the wrong order."], "caution": "Some of these results are doubtful; see the notes after them.", "structure": {"cell": {"a": 3.708, "b": 12.938, "c": 7.515}, "sites": [["Y", "2a", 0, 0, 0], ["Y", "4d", 0, 0.213, 0.3939], ["Co", "4e", 0.5, 0.1594, 0.1067], ["In", "2b", 0.5, 0, 0.3534], ["In", "4e", 0.5, 0.1218, 0.7133]], "relaxed_in": "r²SCAN", "starting_structure": "a calculated one from the Alexandria database"}, "values": {"neel_temperature_K": 242, "mean_field_temperature_K": 461, "curie_weiss_temperature_K": 312, "model_keeps_the_order": false, "magnon_bandwidth_meV": null, "mean_spins_with_what_they_induce_μB": {"Co": 0.98}, "chief_couplings": [{"pair": "Co–Co", "distance_Å": 3.71, "neighbours": 2, "spins": "parallel", "J_meV": 30.1}, {"pair": "Co–Co", "distance_Å": 4.12, "neighbours": 1, "spins": "parallel", "J_meV": 33.4}, {"pair": "Co–Co", "distance_Å": 4.43, "neighbours": 2, "spins": "opposed", "J_meV": -3.0}, {"pair": "Co–Co", "distance_Å": 5.78, "neighbours": 4, "spins": "opposed", "J_meV": -3.0}, {"pair": "Co–Co", "distance_Å": 7.42, "neighbours": 2, "spins": "parallel", "J_meV": 5.4}, {"pair": "Co–Co", "distance_Å": 7.51, "neighbours": 2, "spins": "parallel", "J_meV": -2.2}]}, "ground_state": {"method": "r²SCAN", "program": "dft", "energy_above_hull_meV_per_atom": 110, "magnetic_order": "antiferromagnetic"}, "notes_on_the_results": {"notes": ["In this calculation it is a metal. The moment on Y1 (0.28 μB) counts as induced, and not as a spin. Induced moments are by Hirshfeld's partitioning.", "All of one atom's couplings add up to: Co +119 meV. In such a sum each counts as positive where it favours this order. The model fades them out between 12 and 24 Å, and each sum is of the faded ones, though the chief couplings are given whole. In the model, parallel spins lie 19 meV per spin above this order, with the structure held.", "Cooled in UppASD, the model ends in a spiral or canted state, 0.39 meV per spin below this order. That gain is 0.6% of the cooled state's energy. In that state the Co–Co pairs at 5.78 Å that are opposed in this order have a mean cosine of −0.77, and the Co–Co pairs at 7.51 Å that are parallel in this order have a mean cosine of +0.17.", "In a classical Monte Carlo (UppASD) the cooled state orders at 242 K, against 461 K in mean field. That state isn't the collinear order that was calculated, but is nearly level with it and has no net moment either, so its temperatures are taken for the crystal's. Moments this small change their size as they turn, which the model leaves out, so the temperatures may be wrong by a factor of two or more.", "The response is on a k-mesh of 256 points, with a smearing of 0.1 eV.", "A metal's distant couplings converge slowly. In our test on 142 metals of up to 16 atoms, by the force theorem, a k-mesh 1.5 times as fine, with the couplings faded out by 36 Å, changed the mean-field temperature by a median 1%. It changed those stiffnesses and magnon speeds that we would give as values by a median 3%, and one in ten by over 14%, and it reversed the order's stability against small turns in 9 of the metals.", "The remaining notes are on the crystal's structure and ground state.", "The crystal's relaxation began in space group P-62m with 8 atoms in the primitive cell, and didn't keep that symmetry."]}, "run_times": {"this_property": ["r²SCAN single point (16 atoms, 48 k-points, spin-polarised, light settings): 33 s on 4 vCPUs (Intel Xeon).", "r²SCAN single point with exchange couplings (16 atoms, 256 k-points, spin-polarised): 26 min on 60 vCPUs (Intel Xeon).", "UppASD, classical Heisenberg Monte Carlo temperature scan with the model's ground state (4 spins and 1,292 couplings per cell, supercells of some thousands of spins): 13 min on 2 vCPUs (AMD EPYC).", "Together these used 26 vCPU-hours."]}}